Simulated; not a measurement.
{"formula": "Sr3Pb(CO3)4", "space_group": "R32", "property": "relaxed structure and formation energy", "method": {"name": "r²SCAN", "program": "our DFT code", "known_error": "On oxides and halides in our tests, it missed measured formation enthalpies by 0.07 eV per atom and volumes by 1% on average. Its competing phases and elements may have used any of our builds. Put on one zero, their energies agreed within 0.13 meV per atom in nine of ten, but about one magnetic run in fifty ended in another state."}, "notes": ["A learned potential took the relaxation's first steps, and DFT finished it. No distortion of lower symmetry was looked for, except any that an order of spins or orbitals brings, so the crystal may be unstable against one.", "The values with spin–orbit coupling rest on a further run, with no atom moved. All the others leave it out. In our tests on six compounds, our DFT code and VASP differed by 0.01 eV per atom on average in the coupling's effect on the formation energy.", "The hull is built from a list of measured and predicted phases of these elements, in the same method. Most of those were relaxed by a learned potential and then loosely by DFT, which in a few left the potential's cell as it was.", "Without spin–orbit coupling, which lowers free atoms of Tl, Pb, Bi and Po, the cohesive energy is too high.", "A label such as C1 counts that element's sites, in the structure's order.", "Our list of phases has no other structure of this formula, so none was compared.", "The gap in r²SCAN is typically 20 to 30% too narrow, by our tests.", "With spin–orbit coupling a gap in r²SCAN is usually too narrow, so it needn't be nearer the real one than the gap without."], "values": {"formation_energy_eV_per_atom": -2.163, "energy_above_hull_meV_per_atom": 59, "cohesive_energy_eV_per_atom": 5.8, "band_gap_eV": 4.67, "gap_is_direct": false, "least_direct_gap_eV": 4.76, "density_g_per_cm3": 4.0, "volume_Å3_per_atom": 14.75, "magnetic_order": "none", "formation_energy_with_spin_orbit_eV_per_atom": -2.145, "band_gap_with_spin_orbit_eV": 3.77, "least_direct_gap_with_spin_orbit_eV": 3.77, "dimensions_of_bonding": 3, "is_polar": false, "nearest_neighbours_Å": {"C–O": 1.28, "Sr–O": 2.49, "Pb–O": 2.61}, "neighbours": {"Sr": "6 O (2 at 2.49, 2 at 2.50 and 2 at 2.51 Å) [SrO₆ octahedron, angles 71 to 110°]", "Pb": "6 O at 2.61 Å [distorted PbO₆ trigonal prism]", "C1 and C2": "3 O at 1.28 to 1.29 Å", "O1 and O2": "1 C at 1.28 to 1.29 Å and 2 Sr at 2.50 to 2.51 Å", "O3": "1 C at 1.29 Å, 1 Sr at 2.49 Å and 1 Pb at 2.61 Å"}, "lowest_mixture_of_other_formulas": [{"formula": "SrCO3", "space_group": "Pnma", "share_of_atoms": 0.75, "formation_energy_eV_per_atom": -2.464, "structure_is_from": "the Materials Project"}, {"formula": "PbCO3", "space_group": "Pnma", "share_of_atoms": 0.25, "formation_energy_eV_per_atom": -1.494, "structure_is_from": "the Materials Project"}], "energy_above_that_mixture_meV_per_atom": 59}, "structure": {"cell": {"a": 10.486, "c": 9.296}, "sites": [["Sr", "9d", 0.5193, 0, 0], ["Pb", "3a", 0, 0, 0], ["C", "3b", 0, 0, 0.5], ["C", "9e", 0.4793, 0, 0.5], ["O", "9e", 0.6013, 0, 0.5], ["O", "9e", 0.8774, 0, 0.5], ["O", "18f", 0.0225, 0.2105, 0.8336]], "relaxed_in": "r²SCAN", "before_relaxation": {"source": "a calculated one from the Alexandria database", "space_group": "R32", "cell": {"a": 10.6, "c": 9.386}, "sites": [["Sr", "9d", 0.5203, 0, 0], ["Pb", "3a", 0, 0, 0], ["C", "3b", 0, 0, 0.5], ["C", "9e", 0.4788, 0, 0.5], ["O", "9e", 0.6007, 0, 0.5], ["O", "9e", 0.8774, 0, 0.5], ["O", "18f", 0.022, 0.2107, 0.8337]]}}, "notes_on_the_results": {"notes": ["Through its 6 O, Sr shares edges with 2 Sr, and corners with 2 Pb and 6 C. Through its 6 O, Pb shares corners with 6 Sr and 6 C. Through its 3 O, C1 shares corners with 6 Sr. Through its 3 O, C2 shares corners with 4 Sr and 2 Pb.", "The formation energy is relative to fcc Sr (ferromagnetic in r²SCAN, unlike the real metal; the moments lower that metal by about 8 meV per Sr atom), fcc Pb, graphite and O₂ molecules.", "No moments survive from a start with parallel spins.", "The band gap is indirect, from the zone-boundary point k = (0, 1, 0.5) to the zone-boundary point k = (0.5, 0, 0.5). The least direct gap lies at the zone-boundary point k = (0.5, 0.5, 0). Here k is in the reciprocal axes of the conventional cell."]}, "run_times": {"relaxation_and_ground_state": ["The learned potential PET-MAD, first guess at the structure, which DFT may not use (20 atoms): 13 s on 4 vCPUs (AMD EPYC).", "Our DFT code, r²SCAN single point, 2 runs (20 atoms): 11 s (3×3×3 k-mesh) and 26 s (54 k-points, spin-polarised) on 4 vCPUs (Intel Xeon).", "Our DFT code, r²SCAN relaxation, 2 runs (20 atoms): 6 s (144 k-points, 2 steps) and 10 s (54 k-points, 7 steps) on 16 vCPUs (AMD EPYC).", "Our DFT code, r²SCAN single point with band energies, 2 runs (20 atoms, 54 k-points): 5 s (bands at 33 k-points) and 11 s (bands at 39 k-points) on 16 vCPUs.", "Our DFT code, r²SCAN+SOC single point with band energies, 2 runs (20 atoms, 3×3×3 k-mesh): 19 s (with a search for the band edges over many further k-points) and 24 s (bands at 9 k-points) on 16 vCPUs (Intel Xeon).", "Together these used 23 vCPU-minutes."]}}